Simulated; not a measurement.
{"formula": "In2SiO5", "space_group": "Pnnm", "property": "dielectric response", "method": {"name": "r²SCAN perturbation theory, at 0 K", "program": "dft", "known_error": "In our tests against measurements, in r²SCAN, electronic permittivities of main-group and closed-shell compounds were typically 4% too high (65 crystals), and static ones under 20 were 4% off (85, mostly measured at room temperature)."}, "notes": ["The indices and the reflectance, at normal incidence, hold well below the gap and above the vibrations, and the polarisability is by Clausius and Mossotti's relation. A single permittivity is a mean over directions, and the single index and the reflectance follow from the mean electronic permittivity. The principal indices are listed lowest first, and the birefringence is their spread.", "Tensors have x along a and y in the plane of a and b, and a Born tensor is that of the atom at its site's listed position, with a row for each direction of the field. An element's sites are numbered in the structure's order.", "The listed frequencies are harmonic, at Γ and transverse, with each degenerate set given once. Stability away from Γ wasn't calculated.", "The remaining notes are on the crystal's structure and ground state.", "The gap in r²SCAN is typically 20 to 30% too narrow, by our tests."], "values": {"static_permittivity": 7.34, "electronic_permittivity": 3.15, "ionic_permittivity": 4.19, "refractive_index": 1.77, "principal_refractive_indices": [1.752, 1.78, 1.791], "birefringence": 0.039, "reflectance_below_the_gap": 0.078, "electronic_polarisability_Å3_per_formula_unit": 11.4, "static_permittivity_tensor": [[8.54, 0, 0], [0, 7.2, 0], [0, 0, 6.27]], "electronic_permittivity_tensor": [[3.07, 0, 0], [0, 3.21, 0], [0, 0, 3.17]], "born_charges_e": [{"site": "In1", "mean": 3.24, "tensor": [[3.14, -0.16, 0], [-0.18, 3.13, 0], [0, 0, 3.44]]}, {"site": "In2", "mean": 3.18, "tensor": [[3.15, 0.24, 0], [-0.03, 3.45, 0], [0, 0, 2.92]]}, {"site": "Si", "mean": 3.26, "tensor": [[3.01, -0.12, 0], [-0.38, 3.45, 0], [0, 0, 3.3]]}, {"site": "O1", "mean": -1.92, "tensor": [[-1.48, -0.34, 0], [-0.36, -2.35, 0], [0, 0, -1.93]]}, {"site": "O2", "mean": -1.88, "tensor": [[-2.23, -0.35, 0], [-0.15, -2.41, 0], [0, 0, -0.99]]}, {"site": "O3", "mean": -1.96, "tensor": [[-2.16, 0.81, 0], [0.74, -1.77, 0], [0, 0, -1.95]]}, {"site": "O4", "mean": -1.96, "tensor": [[-1.72, 0.37, -0.34], [0.5, -1.75, -0.58], [-0.3, -0.59, -2.4]]}], "infrared_active_frequencies_cm-1": [89, 99, 100, 142, 144, 163, 164, 183, 220, 226, 255, 262, 268, 291, 297, 312, 328, 362, 425, 476, 480, 491, 500, 513, 574, 583, 590, 678, 680, 795, 798, 856, 857, 867, 875, 891], "permittivity_that_each_adds": [0.04, 0.0, 0.0, 0.02, 0.0, 0.03, 0.24, 0.18, 0.9, 0.22, 0.02, 0.37, 0.2, 0.39, 0.04, 0.11, 0.03, 0.02, 0.21, 0.02, 0.02, 0.21, 0.02, 0.01, 0.0, 0.2, 0.09, 0.0, 0.01, 0.17, 0.0, 0.02, 0.0, 0.2, 0.19, 0.0], "other_optical_frequencies_cm-1": [72, 78, 90, 97, 103, 112, 112, 119, 131, 143, 144, 157, 172, 180, 203, 206, 218, 236, 236, 245, 246, 247, 261, 273, 277, 294, 332, 335, 346, 355, 383, 426, 432, 438, 454, 458, 467, 490, 491, 495, 511, 549, 557, 567, 584, 610, 741, 745, 843, 849, 862, 864, 869, 871, 918, 943, 995], "highest_polar_longitudinal_frequency_cm-1": 970}, "structure": {"cell": {"a": 8.48, "b": 8.612, "c": 6.267}, "sites": [["In", "4e", 0, 0, 0.2425], ["In", "4g", 0.1418, 0.3613, 0], ["Si", "4g", 0.2435, 0.7426, 0], ["O", "4g", 0.0963, 0.1316, 0], ["O", "4g", 0.1103, 0.6046, 0], ["O", "4g", 0.4111, 0.643, 0], ["O", "8h", 0.2243, 0.8506, 0.2143]], "relaxed_in": "r²SCAN", "starting_structure": "a calculated one from the Alexandria database"}, "ground_state": {"method": "r²SCAN", "program": "dft", "energy_above_hull_meV_per_atom": 71, "magnetic_order": "none"}, "notes_on_the_results": {"notes": ["Of the 4.19 that the ions add to the mean permittivity, 0.90 comes from the vibration at 220 cm⁻¹ (kinetic energy 48% O, 42% In and 10% Si), 0.39 from that at 291 cm⁻¹ (65% O, 21% In and 14% Si) and 0.37 from that at 262 cm⁻¹ (66% O, 22% In and 12% Si). The lowest vibration that adds 0.1 or more is at 164 cm⁻¹ (48% O and 48% In), and adds 0.24. The polar vibrations' mean frequency, weighted by what each adds and taken over inverse squares, is 270 cm⁻¹. That leaves out those under 164 cm⁻¹, which together add only 0.09.", "The lowest optical vibration's kinetic energy is 81% In and 15% O, and the highest one's 66% O and 34% Si.", "The structure's symmetry forbids piezoelectricity."]}, "run_times": {"this_property": ["r²SCAN DFPT Γ-point phonons, permittivity and Born charges with their ground state (32 atoms, 54 k-points, further k-points of its own for the field's response): 2.7 min on 16 vCPUs (AMD EPYC)."]}}